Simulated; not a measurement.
{"formula": "Tl6MgBr8", "space_group": "Fm-3m", "property": "electric field gradients and quadrupole couplings", "method": {"name": "r²SCAN+rVV10", "program": "dft", "known_error": "In our tests on 74 crystals, 83 quadrupole couplings of various elements lay typically 10% from the measured ones, and within 25% four times in five, though small ones can be far off."}, "notes": ["The gradients are for atoms at rest. Vzz is the tensor's principal value of largest size. A coupling is the size of eQVzz/h, for the isotope's tabulated quadrupole moment Q (Stone, IAEA, INDC(NDS)-0833, 2021). A site's number counts its element's sites in the structure's order.", "Spin–orbit coupling is left out, which can move the gradients at and beside Tl. In our tests it moved some heavy elements' by next to nothing, and Bi's in Bi₂Se₃ by over half.", "We haven't compared a gradient at Tl with measurement, so the known error doesn't cover it.", "The remaining notes are on the crystal's structure and ground state.", "Without spin–orbit coupling, the gap in r²SCAN+rVV10 of a halide of Tl or Pb is typically about 10% too narrow.", "With spin–orbit coupling a gap in r²SCAN+rVV10 is usually too narrow, so it needn't be nearer the real one than the gap without."], "structure": {"cell": {"a": 13.055}, "sites": [["Tl", "24d", 0, 0.25, 0.25], ["Mg", "4a", 0, 0, 0], ["Br", "8c", 0.25, 0.25, 0.25], ["Br", "24e", 0.2083, 0, 0]], "relaxed_in": "r²SCAN+rVV10", "starting_structure": "a calculated one, made by putting other elements into a structure from the Materials Project or the Crystallography Open Database and relaxing it with the learned potential PET-OMat"}, "values": {"sites": {"Tl": {"Vzz_1e21_V_per_m2": 7.16, "asymmetry": 0.43}, "Mg": {"Vzz_1e21_V_per_m2": 0.0}, "Br1": {"Vzz_1e21_V_per_m2": 0.0}, "Br2": {"Vzz_1e21_V_per_m2": 4.45, "asymmetry": 0.0, "Vzz_axis": "along ⟨100⟩ (towards a neighbouring Mg)", "isotope": "79Br", "quadrupole_coupling_size_MHz": 33.2, "highest_NQR_line_MHz": 16.6}}}, "ground_state": {"method": "r²SCAN+rVV10", "program": "dft", "energy_above_hull_meV_per_atom": 56, "magnetic_order": "none"}, "notes_on_the_results": {"notes": ["By Löwdin's projections, Br2's p orbital along the axis of Vzz holds 1.86 electrons, and the two across it 1.81 each on average. These counts move charge from anions to cations, so they compare only between sites with like neighbours, and to about 0.03 electron. In our tests an imbalance of under 0.2 electron followed the gradient poorly."]}, "run_times": {"this_property": ["r²SCAN+rVV10 single point with electric field gradients (15 atoms, 4×4×4 k-mesh): 33 s on 4 vCPUs (Intel Xeon).", "r²SCAN+rVV10 single point (15 atoms, 4×4×4 k-mesh): 29 s on 4 vCPUs (Intel Xeon).", "Together these used 4.1 vCPU-minutes."]}}